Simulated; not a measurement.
{"formula": "RbNaMgBr4", "space_group": "P2_1/m", "property": "electric field gradients and quadrupole couplings", "method": {"name": "r²SCAN+rVV10", "program": "dft", "known_error": "In our tests on 74 crystals, 83 quadrupole couplings of various elements lay typically 10% from the measured ones, and within 25% four times in five, though small ones can be far off."}, "notes": ["The gradients are for atoms at rest. Vzz is the tensor's principal value of largest size. A coupling is the size of eQVzz/h, for the isotope's tabulated quadrupole moment Q (Stone, IAEA, INDC(NDS)-0833, 2021). A site's number counts its element's sites in the structure's order.", "The remaining notes are on the crystal's structure and ground state.", "The gap of a halide in r²SCAN+rVV10 is typically 25 to 35% too narrow, by our tests."], "values": {"sites": {"Rb": {"Vzz_1e21_V_per_m2": -2.64, "asymmetry": 0.07, "isotope": "87Rb", "quadrupole_coupling_size_MHz": 8.52, "highest_NQR_line_MHz": 4.26}, "Na": {"Vzz_1e21_V_per_m2": -0.55, "asymmetry": 0.22, "isotope": "23Na", "quadrupole_coupling_size_MHz": 1.37, "highest_NQR_line_MHz": 0.692}, "Mg": {"Vzz_1e21_V_per_m2": 0.56, "asymmetry": 0.79, "isotope": "25Mg", "quadrupole_coupling_size_MHz": 2.68, "highest_NQR_line_MHz": 0.735}, "Br1": {"Vzz_1e21_V_per_m2": 11.6, "asymmetry": 0.3, "Vzz_axis": "towards a neighbouring Mg", "isotope": "79Br", "quadrupole_coupling_size_MHz": 86.9, "highest_NQR_line_MHz": 44.1}, "Br2": {"Vzz_1e21_V_per_m2": 10.5, "asymmetry": 0.22, "Vzz_axis": "towards a neighbouring Mg", "isotope": "79Br", "quadrupole_coupling_size_MHz": 78.3, "highest_NQR_line_MHz": 39.5}, "Br3": {"Vzz_1e21_V_per_m2": 7.13, "asymmetry": 0.31, "Vzz_axis": "towards a neighbouring Mg", "isotope": "79Br", "quadrupole_coupling_size_MHz": 53.2, "highest_NQR_line_MHz": 27.0}}}, "structure": {"cell": {"a": 7.08, "b": 7.379, "c": 9.056, "beta": 107.18}, "sites": [["Rb", "2e", 0.2358, 0.25, 0.0537], ["Na", "2e", 0.2201, 0.25, 0.5556], ["Mg", "2e", 0.7681, 0.25, 0.6713], ["Br", "2e", 0.5366, 0.25, 0.4093], ["Br", "2e", 0.586, 0.25, 0.866], ["Br", "4f", -0.0102, 0.4952, 0.2803]], "relaxed_in": "r²SCAN+rVV10", "starting_structure": "a calculated one from the Alexandria database"}, "ground_state": {"method": "r²SCAN+rVV10", "program": "dft", "energy_above_hull_meV_per_atom": 59, "magnetic_order": "none"}, "notes_on_the_results": {"notes": ["By Löwdin's projections, Br1's p orbital along the axis of Vzz holds 1.86 electrons, and the two across it 1.95 each on average; Br2's p orbital along the axis of Vzz holds 1.86 electrons, and the two across it 1.94 each on average; Br3's p orbital along the axis of Vzz holds 1.87 electrons, and the two across it 1.93 each on average. These counts move charge from anions to cations, so they compare only between sites with like neighbours, and to about 0.03 electron. In our tests an imbalance of under 0.2 electron followed the gradient poorly."]}, "run_times": {"this_property": ["r²SCAN+rVV10 single point with electric field gradients (14 atoms, 90 k-points): 13 s on 16 vCPUs (Intel Xeon).", "r²SCAN+rVV10 single point (14 atoms, 90 k-points): 19 s on 16 vCPUs (Intel Xeon).", "Together these used 8.5 vCPU-minutes."]}}